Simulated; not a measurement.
{"formula": "CdZnSe2", "space_group": "P-4m2", "property": "doping limits", "method": {"name": "r²SCAN+rVV10 supercells of the charged native defects, at one k-point, corrected for their size, and set against HSE06's band edges", "program": "VASP 6.6.1, with our DFT code for the band edges and the permittivity, and pydefect 0.10.1 for the correction", "known_error": "Where two crystals' limits differed by 0.75 eV or more, the one with the lower value had reached the higher measured carrier density in 26 of 26 p-type pairs, mostly against three oxides, and 36 of 47 n-type ones, and in wide gaps the limits can be too hopeful by 0.7 eV or more."}, "notes": ["The limits are from vacancies of Cd, Zn and Se; interstitial Cd, Zn and Se; the antisites Se on Cd, Se on Zn, Cd on Se and Zn on Se. Net charges are in brackets, with any spin. With its electrons paired, each is taken at its usual charges, or, if it has none, at growing charges of both signs, up to one that is too great for it, and beyond 4 only as far as its ions' full charges lead. Unpaired electrons are tried where one of those states has a level for them. A listed state needn't be the defect's stable one anywhere in the gap, and at a high charge may include carriers that the host traps beside it. The supercell has 48 atoms, and its images lie 11.0 Å apart. There, at one mean-value k-point, away from Γ, VASP relaxed 46 defect structures with PBEsol, and then, with r²SCAN+rVV10, each defect's best at each charge that it held. A relaxation stops, often at its first step in the second functional, once it is predicted to gain under 4 meV more in the first or 8 meV in the second, and that gain is counted. One that runs out of steps may have up to 50 meV left. The size correction (after Kumagai and Oba) uses a static permittivity of 9.6 to 9.8 by axis.", "A limit is the Fermi level at which the first of these native defects costs nothing, and says nothing of whether a dopant dissolves or is shallow.", "The remaining notes are on the crystal's structure and ground state.", "The gap in r²SCAN+rVV10 is typically 20 to 30% too narrow, by our tests."], "values": {"host_band_gap_eV": 1.84, "p_type_limit_above_valence_band_eV": -0.31, "n_type_limit_below_conduction_band_eV": -0.5, "growth_for_these_limits": "the best for each doping"}, "structure": {"cell": {"a": 4.125, "c": 5.939}, "sites": [["Cd", "1a", 0, 0, 0], ["Zn", "1c", 0.5, 0.5, 0.5], ["Se", "2g", 0, 0.5, 0.2739]], "relaxed_in": "r²SCAN+rVV10", "starting_structure": "a calculated one from the Materials Project"}, "ground_state": {"method": "r²SCAN+rVV10", "program": "our DFT code", "energy_above_hull_meV_per_atom": 14, "magnetic_order": "none"}, "notes_on_the_results": {"notes": ["Aligned by the mean electrostatic potential, HSE06's valence-band top lies 0.29 eV below r²SCAN+rVV10's, and its conduction-band bottom 0.26 eV above r²SCAN+rVV10's, whose gap is 1.29 eV with the supercell's settings. The chemical potentials are bounded by the crystal's competing phases, calculated in our DFT code with r²SCAN+rVV10 at 0 K. Any lower form of its own formula is ignored. These energies put the crystal 14 meV per atom above its competing phases of other formulas, which is within the functional's error, so it is taken as level with them, which narrows the chemical potentials' range or fixes them.", "p-type limit: −0.31 eV, counted from the valence-band top into the gap, and so inside the band. Only with the Fermi level there would interstitial Zn (2+) cost nothing. This is with chemical potentials, counted from the elements at 0 K, of −1.45 eV for Cd, −1.66 eV for Zn and 0.00 eV for Se, in equilibrium with elemental Se, solid CdSe from the Materials Project and solid ZnSe from the Materials Project.", "In that growth, with the Fermi level at the valence-band top, the formation energies, in the order in which the donors would pin it, are 0.62 eV for interstitial Zn (2+), 0.91 eV for Se on Cd (2+), 0.99 eV for Se on Zn (2+), 1.00 eV for interstitial Cd (2+), 1.32 eV for the Se vacancy (2+), 3.52 eV for Zn on Se (4+), 3.71 eV for Cd on Se (4+), 1.00 eV for Se on Cd (+, spin 1/2), 1.02 eV for Se on Zn (+, spin 1/2), 3.24 eV for Cd on Se (3+, spin 1/2), 3.65 eV for Zn on Se (3+, spin 1/2), 2.73 eV for Cd on Se (2+), 3.47 eV for Zn on Se (2+), 3.87 eV for Cd on Se (+, spin 1/2) and 4.43 eV for Zn on Se (+, spin 1/2). Where a defect costs more at a greater charge, by these energies it never takes that charge with the Fermi level in the gap. Interstitial Zn (2+) has 4 Se at 2.47 Å.", "n-type limit: −0.50 eV, counted from the conduction-band bottom into the gap, and so inside the band. Only with the Fermi level there would the Zn vacancy (2−) cost nothing. This is with chemical potentials, counted from the elements at 0 K, of 0.00 eV for Cd, −0.20 eV for Zn and −1.45 eV for Se, in equilibrium with elemental Cd, solid CdSe from the Materials Project and solid ZnSe from the Materials Project.", "In that growth, with the Fermi level at the conduction-band bottom, the formation energies, in the order in which the acceptors would pin it, are 1.00 eV for the Zn vacancy (2−), 1.05 eV for the Cd vacancy (2−), 2.17 eV for the Se vacancy (2−), 3.07 eV for Zn on Se (2−), 3.13 eV for Cd on Se (2−), 6.48 eV for Zn on Se (4−), 6.52 eV for Cd on Se (4−), 4.97 eV for Cd on Se (3−, spin 1/2), 3.90 eV for interstitial Se (2−), 2.10 eV for the Se vacancy (−, spin 1/2), 2.39 eV for the Zn vacancy (−, spin 1/2), 2.40 eV for the Cd vacancy (−, spin 1/2), 2.42 eV for Cd on Se (−, spin 1/2), 2.54 eV for Zn on Se (−, spin 1/2) and 3.38 eV for interstitial Se (−, spin 1/2). Where a defect costs more at a greater charge, by these energies it never takes that charge with the Fermi level in the gap. Around the Zn vacancy (2−), its 4 nearest Se (at first 2.46 Å away) move about 0.15 Å inwards.", "Se on Cd (4+), Se on Cd (3+), Se on Zn (4+) and Se on Zn (3+) are left out, since each doesn't hold that charge here, and takes electrons from the valence band or from distant atoms. Zn on Se (3−) is left out, since it doesn't hold that charge here, and gives electrons to the conduction band or to distant atoms. Whether a defect holds a charge was tested only in PBEsol or r²SCAN, so a state that is left out might be held with the Fermi level between r²SCAN's band edge and HSE06's. Both limits lie beyond r²SCAN's own band edges, so such a state could pin the Fermi level sooner. A hole or an electron in a wide orbital that is made of a band's own states is taken to move with that band's edge from r²SCAN to HSE06. The formation energies above include that change, which is 0.29 eV for the Cd vacancy (−, spin 1/2) and 0.29 eV for the Zn vacancy (−, spin 1/2).", "The remaining notes are on the crystal's structure and ground state.", "Another structure of this formula, one built by analogy in space group I-42d, lies 10 meV per atom below the crystal."]}, "run_times": {"this_property": ["Our DFT code, r²SCAN single point, 2 runs (4 atoms): 8 s (96 k-points) and 8 s (392 k-points) on 4 vCPUs (AMD EPYC).", "Our DFT code, r²SCAN single point with band energies, 3 runs (4 atoms): from 6 s (96 k-points, bands at 3 k-points) to 13 s (245 k-points, bands at 4 k-points) on 4 vCPUs, summing to 28 s.", "Our DFT code, HSE06 single point (4 atoms, 245 k-points): 20 s on 16 vCPUs (AMD EPYC).", "Our DFT code, r²SCAN DFPT Γ-point phonons, permittivity and Born charges with their ground state (4 atoms, 216 k-points, 1,000-point k-mesh for the density and further k-points of its own for the field's response): 3.3 min on 4 vCPUs (Intel Xeon).", "pydefect, finite-size charge corrections, 76 runs: 1 to 3 s each on 4 vCPUs, summing to 3.2 min.", "Its runs, timed or not, include those on the perfect crystal, and any on an element, but not those behind its hull of competing phases."]}}